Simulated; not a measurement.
{"film": "amorphous InGaZnO₄ of low density (5.24 g/cm³)", "defect": "one H in an oxygen vacancy", "method": "Plane-wave PAW DFT in VASP 6.6.1, with the potentials In_d, Ga_d_GW, Zn, O and H, at 450 eV, in a periodic amorphous cell of about 72 metal atoms, made self-consistent at the one k-point (¼, ¼, ¼). Each run begins with a rough one in PBEsol, which in a charged cell gives a BRMIX warning, as it starts from neutral atoms. Every run is a single point at a structure that r²SCAN relaxed in our DFT code, in a cell that a learned potential had quenched. A defect's structure is a minimum from a search about one site. It needn't be the lowest there, nor its charge the stable one. The cell has one defect for about 100 O, and a uniform background cancels any charge. Its O are matched to the perfect film's by the least movement, which also names any vacant site, and a distance from the defect is from the nearest of that site and its H. r²SCAN and LAK are meta-GGAs, and HSE06 is a screened hybrid. A shift is a core electron's binding energy, as XPS sees it, less its element's mean in the perfect cell. An initial-state shift has no hole, and is that of the depth of r²SCAN's 1s level, for the metals too. A shift with the hole comes from the cost in total energy of taking an electron from one atom's O 1s, In 3d, Ga 2p or Zn 2p shell and out of the cell, while the valence electrons relax, without spin, and the atoms and the other core electrons are held. That cost less the 1s level's depth is set against its mean over eight O, or two atoms of that metal, drawn at random from the perfect cell, and the difference is added to the initial-state shift. A defect's cell is aligned with the perfect one on the levels of the half of the atoms that lie furthest from the defect. The atoms described are any hydroxyl's O, the nearest metal to any H on metal and, where electrons are trapped, the nearby metal or pair of metals whose spheres gain most s electrons in r²SCAN. Beside an H, those must also match the metals that hold the electrons in our DFT code. If that leaves no O or no metal, the most changed one is added, which is that within 4 Å whose 1s level the defect moves most, up or down. In, Ga and Zn count as bonded to O within 2.65, 2.35 and 2.5 Å, and to H within 2.45, 2.2 and 2.25, and H to O within 1.3.", "film's_making": "The film is modelled by 8 cubic, periodic and stoichiometric cells of 168 atoms, with no surface and no hydrogen of their own. A learned potential cooled each from a melt, at 10 K/ps from 1,900 to 700 K, in a swollen box that it then released, which left it less dense, with wider voids. r²SCAN relaxed the cells to zero pressure, though a cube keeps a shear stress of about 1 GPa, and aged them: it put a vacancy (neutral, and +2) or a proton at each O, or a hydride beside each metal atom, relaxed, undid that and relaxed again, and kept any form that was over 0.04 eV lower with no O–O or metal–metal bond. A wider search can still find lower ones. A sputtered or ALD film isn't made so, and its structure may differ.", "known_errors": "An initial-state shift can have the wrong sign beside a defect: in our first 450 or so defects, r²SCAN's hole added 0.4 to 1.0 eV at a hydroxyl, and took 0.3 to 1.0 eV from a metal with trapped electrons, 0.2 ± 0.1 from a hydride's metal and 0.1 ± 0.2 from an O beside a vacancy. Beside a charged defect that was alone, with no free carriers, the shifts would be roughly 0.2 eV higher for each positive charge and lower for each negative one, which can be 100% of them, and that isn't added. The few drawn atoms leave the zero of the shifts with a hole unsure by about 0.04 eV, or 8% of a shift of 0.5 eV. In five defects' cells, a cutoff of 600 eV or four k-points moved r²SCAN's shifts by at most 0.01 eV, or 2% of their mean size. Between gases, such shifts were within about 5% of those of PySCF with all electrons, though each metal had only two or three gases. No larger cell was tried, and no second code has repeated a film.", "lab_check": "Against hydroxyls' measured O 1s shifts in eight crystalline hydroxides and oxyhydroxides, r²SCAN's were 14% (0.16 eV) off on average, mostly too small, which passes our bar of 25%. LAK's and HSE06's were 12% off. In amorphous InGaZnO₄, ZnGa₂O₄ and ZnAl₂O₄, seven separations of O 1s from a metal's line, less the same in that metal's own oxide, were 92% (0.23 eV) off in r²SCAN, which misses that bar, though the sources themselves scatter by 0.1 to 0.3 eV. The shifts of metal–metal bonds in GaSe and InSe had the right sign and were 33% too small, but are too few for a test. No shift at a vacancy or a hydride was checked.", "series": "XPS shifts: single H atoms in oxygen vacancies in amorphous InGaZnO₄ of low density (5.24 g/cm³)", "cell": {"name": "cell 5, site 151", "atoms_with_no_defect": "In24 Ga24 Zn24 O96", "side_Å": 13.19, "film's_density_g/cm³": 5.24}, "charge": "−1", "hydrogen_is": "H on metal", "metals_about_the_vacant_site_in_the_perfect_film": "Ga2Zn", "atoms_within_4_Å_of_the_defect_or_described_below,_by_their_numbers_in_this_cell,_xyz_in_Å": "the vacant site: 1.48 0.79 0.10; H 167: 0.00 0.00 0.00; Zn 70: 2.60 1.04 -0.86; Ga 25: -0.28 1.18 -1.00; Ga 42: 2.27 0.88 1.58; O 94: 1.19 2.33 -1.56; O 111: -2.06 0.75 -1.57; O 76: -0.82 2.67 0.07; O 137: -0.05 0.09 -2.80; O 100: 2.72 -0.56 -2.04; O 102: 1.02 -2.60 0.68; Ga 47: -0.80 -2.52 1.21; O 79: -0.70 -1.27 2.53; In 15: -1.41 -1.46 -2.12; O 159: -1.79 -2.34 -0.31; O 96: 0.82 0.95 2.99; In 23: -1.35 0.73 2.58; O 108: 2.93 -0.61 2.62; O 153: 4.36 1.85 -1.12; In 10: 0.78 4.04 -0.07; O 131: 3.88 1.95 2.24; O 74: -3.14 0.83 1.36; O 157: 1.36 3.85 2.04; O 163: 4.84 -0.60 0.35; Ga 44: 1.40 -0.97 -3.23; O 161: 0.53 -2.57 -2.58; Ga 29: -3.55 0.95 -0.48; In 8: 4.17 -1.77 -1.27; In 9: 5.32 1.65 0.69", "about_this_form": ["Its H is bonded as at charge +1, and metals nearby trap the two further electrons. Except in Ga-rich films with no In, such forms nearly always lie over their site's form at +1 in HSE06, even with the Fermi level at the conduction edge."], "atoms": [{"line": "O 1s of atom 137", "is": "the most changed O within 4 Å", "neighbours_(and_how_many_O_each_metal_has)": "Ga at 1.85 Å (4 O), Ga at 2.12 Å (4 O), In at 2.17 Å (6 O), In at 2.30 Å (6 O)", "from_the_defect_Å": 2.81, "in_the_perfect_film": "Ga at 1.91 Å (4 O), Ga at 1.91 Å (4 O), In at 2.33 Å (5 O), In at 2.42 Å (6 O)", "moved_from_there_Å": 0.34, "initial-state_shift_in_r²SCAN_eV": -0.21, "of_which_the_change_from_the_perfect_film_eV": -0.83, "shift_with_the_hole_eV": {"r²SCAN": -0.22, "LAK": -0.21, "HSE06": -0.18}}, {"line": "Ga 2p of atom 25", "is": "the nearest metal to an H on metal", "neighbours": "O at 1.91, 1.92, 1.95 and 2.12 Å; H at 1.57 Å; nearest metal Zn at 2.89 Å", "from_the_defect_Å": 1.57, "in_the_perfect_film": "O at 1.81, 1.84, 1.85 and 1.91 Å; nearest metal Zn at 2.95 Å", "moved_from_there_Å": 0.3, "initial-state_shift_in_r²SCAN_eV": -0.16, "of_which_the_change_from_the_perfect_film_eV": -0.46, "shift_with_the_hole_eV": {"r²SCAN": -0.38, "LAK": -0.34, "HSE06": -0.44}}, {"line": "Ga 2p of atom 42", "is": "a metal with a share of the trapped electrons", "neighbours": "O at 1.93, 2.02 and 2.05 Å; nearest metal Zn at 2.47 Å", "from_the_defect_Å": 1.67, "in_the_perfect_film": "O at 1.84, 1.93, 1.93, 2.06 and 2.13 Å; nearest metal Zn at 2.94 Å", "moved_from_there_Å": 0.53, "s_electrons_gained_in_r²SCAN": 0.24, "initial-state_shift_in_r²SCAN_eV": 0.0, "of_which_the_change_from_the_perfect_film_eV": -0.46, "shift_with_the_hole_eV": {"r²SCAN": -0.48, "LAK": -0.45, "HSE06": -0.55}}, {"line": "Zn 2p of atom 70", "is": "a metal with a share of the trapped electrons", "neighbours": "O at 1.95, 1.99 and 2.03 Å; nearest metal Ga at 2.47 Å", "from_the_defect_Å": 1.5, "in_the_perfect_film": "O at 1.91, 1.93, 2.00 and 2.04 Å; nearest metal Ga at 2.95 Å", "moved_from_there_Å": 0.6, "s_electrons_gained_in_r²SCAN": 0.05, "initial-state_shift_in_r²SCAN_eV": 0.18, "of_which_the_change_from_the_perfect_film_eV": 0.36, "shift_with_the_hole_eV": {"r²SCAN": -0.43, "LAK": -0.5, "HSE06": -0.49}}], "other_atoms_within_4_Å": {"columns": "the atom (and its neighbours), its distance from the defect in Å, its initial-state shift in r²SCAN, and the change in that from the perfect film, in eV", "rows": ["O 94 (InGaZn2, was In2Zn2) 2.28 -0.06 0.31", "O 111 (In2Ga2, was InGa2) 2.70 -0.28 -0.47", "O 76 (In2Ga) 2.79 -0.40 -0.43", "O 100 (InGaZn) 2.82 0.07 -0.18", "O 102 (InGa2) 2.87 0.14 0.06", "Ga 47 (4 O) 2.91 -0.04 -0.07", "O 79 (In2Ga) 2.92 -0.18 -0.17", "In 15 (6 O) 2.94 -0.01 -0.18", "O 159 (InGaZn) 2.96 -0.09 0.08", "O 96 (In2GaZn) 2.96 0.26 -0.33", "In 23 (5 O) 3.00 0.21 -0.12", "O 108 (In3Ga) 3.23 -0.06 -0.03", "O 153 (In2Zn) 3.30 -0.59 0.02", "In 10 (6 O) 3.33 -0.48 -0.08", "O 131 (In3Ga) 3.42 0.20 -0.16", "O 74 (InGa2) 3.53 0.29 0.06", "O 157 (In2Zn, was In2GaZn) 3.63 -0.71 -0.73", "O 163 (In3Zn) 3.64 -0.17 -0.04", "Ga 44 (4 O) 3.65 -0.07 -0.33", "O 161 (In2GaZn) 3.68 0.31 -0.30", "Ga 29 (4 O) 3.71 -0.14 -0.19", "In 8 (4 O) 3.96 0.30 -0.02", "In 9 (5 O) 3.98 -0.01 0.10"]}, "initial-state_shifts_in_r²SCAN_of_the_cell's_95_O": {"mean_change_from_the_perfect_film_of_the_16_within_4_Å_eV": -0.2, "greatest_eV": {"here": 0.99, "at_the_same_sites_in_the_perfect_film": 1.01}, "number_over_+0.8_eV": {"here": 1, "at_the_same_sites_in_the_perfect_film": 1}}, "rough_addition_to_the_shifts_beside_the_defect_if_it_were_alone,_with_no_background_or_free_carriers,_as_a_point_charge_in_the_film's_calculated_static_permittivity_eV": -0.25, "mean_seconds_for_one_hole_on_16_vCPUs,_with_the_last_two_starting_from_r²SCAN's_orbitals": {"the start in PBEsol": 283, "r²SCAN": 498, "LAK": 532, "HSE06": 2836}, "run_times": ["r²SCAN ground state, with core levels and field gradients, in VASP, 2 runs (168 atoms): 476 to 764 s each on 16 vCPUs (AMD EPYC, Intel Xeon).", "single points with a core hole in r²SCAN, then LAK, then HSE06, in VASP, 4 runs (168 atoms): 3,879 to 4,279 s each on 16 vCPUs (AMD EPYC, Intel Xeon).", "LAK ground state, with core levels and field gradients, in VASP (168 atoms): 653 s on 16 vCPUs (Intel Xeon).", "HSE06 ground state, with core levels and field gradients, in VASP (168 atoms): 2,329 s on 16 vCPUs (AMD EPYC)."]}